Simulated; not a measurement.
{"formula": "Tl3SmBi2S6", "space_group": "C2/m", "property": "relaxed structure and formation energy", "method": {"name": "r²SCAN+rVV10", "program": "Our DFT code, and our DFT code for spin–orbit coupling"}, "notes": ["A learned potential took the relaxation's first steps, and DFT finished it. No distortion of lower symmetry was looked for, except any that an order of spins or orbitals brings, so the crystal may be unstable against one.", "The values with spin–orbit coupling rest on a further run, with no atom moved. All the others leave it out. In our tests on four compounds of Pb, formation energies lay 0.12 eV per atom below measured enthalpies on average without the coupling, and 0.03 below with it.", "The hull is built from a list of measured and predicted phases of these elements, in the same method. Most of those were relaxed by a learned potential and then loosely by DFT, which in a few left the potential's cell as it was.", "A label such as Tl1 counts that element's sites, in the structure's order.", "Our list of phases has no other structure of this formula, so none was compared.", "Sm is calculated as trivalent, with its 4f electrons held in the core, so their moment and levels are left out. Its PAW file is pslibrary's, regenerated with an added f projector that was set by agreement with VASP.", "Without spin–orbit coupling, the gap in r²SCAN+rVV10 of a compound of Pb, Bi or Po can be far wider than the real one, as it is in PbTe and Bi₂Te₃.", "With spin–orbit coupling a gap in r²SCAN+rVV10 is usually too narrow, so it needn't be nearer the real one than the gap without."], "values": {"formation_energy_eV_per_atom": -0.903, "energy_above_hull_meV_per_atom": 0, "band_gap_eV": 1.21, "gap_is_direct": false, "least_direct_gap_eV": 1.65, "density_g_per_cm3": 7.09, "volume_Å3_per_atom": 26.8, "magnetic_order_without_4f_moments": "none", "formation_energy_with_spin_orbit_eV_per_atom": -0.809, "band_gap_with_spin_orbit_eV": 0.87, "least_direct_gap_with_spin_orbit_eV": 1.28, "dimensions_of_bonding": 3, "is_polar": false, "nearest_neighbours_Å": {"Sm–S": 2.81, "Bi–S": 2.83, "Tl–S": 3.19}, "neighbours": {"Tl1": "6 S (4 at 3.19 and 2 at 3.21 Å) [TlS₆ octahedron, angles 79 to 101°]", "Tl2": "6 S (4 at 3.19 and 2 at 3.21 Å) [TlS₆ octahedron, angles 79 to 100°]", "Sm": "6 S at 2.81 Å [SmS₆ octahedron]", "Bi": "6 S at 2.83 Å [BiS₆ octahedron, angles 87 to 93°]", "S1": "1 Sm at 2.81 Å, 2 Bi at 2.83 Å and 3 Tl (2 at 3.19 and 1 at 3.21 Å)", "S2": "1 Sm at 2.81 Å, 2 Bi at 2.83 Å and 3 Tl (2 at 3.19 and 1 at 3.21 Å)"}, "lowest_mixture_of_other_formulas": [{"formula": "TlBiS2", "space_group": "R-3m", "share_of_atoms": 0.667, "formation_energy_eV_per_atom": -0.502, "structure_is_from": "the Materials Project"}, {"formula": "TlSmS2", "space_group": "R-3m", "share_of_atoms": 0.333, "formation_energy_eV_per_atom": -1.704, "structure_is_from": "the Materials Project"}], "energy_above_that_mixture_meV_per_atom": -1}, "structure": {"cell": {"a": 7.092, "b": 12.285, "c": 7.753, "beta": 107.77}, "sites": [["Tl", "2a", 0, 0, 0], ["Tl", "4g", 0, 0.3337, 0], ["Sm", "2d", 0, 0.5, 0.5], ["Bi", "4h", 0, 0.1666, 0.5], ["S", "4i", 0.2383, 0, 0.7084], ["S", "8j", 0.2354, 0.3344, 0.7095]], "relaxed_in": "r²SCAN+rVV10", "before_relaxation": {"source": "a calculated one from the Alexandria database", "space_group": "C2/m", "cell": {"a": 7.18, "b": 12.437, "c": 7.833, "beta": 107.79}, "sites": [["Tl", "2a", 0, 0, 0], ["Tl", "4g", 0, 0.3332, 0], ["Sm", "2d", 0, 0.5, 0.5], ["Bi", "4h", 0, 0.1665, 0.5], ["S", "4i", 0.2379, 0, 0.7061], ["S", "8j", 0.2344, 0.3347, 0.707]]}}, "notes_on_the_results": {"notes": ["Through its 6 S, each Tl shares edges with 6 Tl, 2 Sm and 4 Bi, and corners with 2 Sm and 4 Bi. Through its 6 S, Sm shares edges with 6 Tl and 6 Bi, and corners with 6 Tl. Through its 6 S, Bi shares edges with 6 Tl, 3 Sm and 3 Bi, and corners with 6 Tl.", "The formation energy is relative to hcp Tl, rhombohedral Sm (with weak antiferromagnetic 5d moments in r²SCAN+rVV10; another order or stacking of that metal may lie slightly lower), rhombohedral Bi and orthorhombic S₈.", "Formation energies here have false steps from one lanthanide to the next. The energy above the hull mostly cancels these steps. These calculations overstate the lanthanides' contraction. In our r²SCAN tests against measured cells, insulators' volumes were typically 2% too large with Pr or Nd and 1 to 2% too small with Dy to Tm, against 0.5% too large with Y, La or Lu. Sm's empty 4f level may really lie below the conduction band, and narrow the gap.", "No moments survive from a start with parallel spins.", "The band gap is indirect, from the zone-boundary point k = (0, 0, 0.5) to the zone-boundary point k = (0, 1, 0). The least direct gap lies at the zone-boundary point k = (0, 1, 0). Here k is in the reciprocal axes of the conventional cell.", "The earlier builds can't add it with PAW files that hold 4f electrons in the core. The two runs' gaps are 0.87 eV with the coupling and 1.22 eV without it, and the gap that is given adds that change to the ground state's own."], "on_the_method": {"known_error": "On compounds with a large volume per atom in our tests, it missed measured formation enthalpies by 0.06 eV per atom and volumes by 1.7% on average. Its competing phases and elements may have used any of our builds. Put on one zero, their energies agreed within 0.13 meV per atom in nine of ten, but about one magnetic run in fifty ended in another state."}}, "run_times": {"relaxation_and_ground_state": ["The learned potential PET-OMat, first guess at the structure, which DFT may not use (12 atoms): 7 s on 4 vCPUs (AMD EPYC).", "Our DFT code, r²SCAN+rVV10 single point (12 atoms, 30 k-points, spin-polarised): 15 s on 4 vCPUs (Intel Xeon).", "Our DFT code, r²SCAN+rVV10 relaxation, 2 runs (12 atoms): 10 s (135 k-points, 5 steps) and 12 s (30 k-points, 6 steps) on 16 vCPUs (Intel Xeon).", "Our DFT code, r²SCAN+rVV10 single point with band energies, 2 runs (12 atoms, 30 k-points): 4 s (bands at 40 k-points) and 9 s (bands at 78 k-points) on 16 vCPUs.", "Our DFT code, r²SCAN+rVV10 single point with band energies (12 atoms, 30 k-points, bands at 17 k-points): 20 s on 4 vCPUs (Intel Xeon).", "Our DFT code, r²SCAN+rVV10 single point with band energies (12 atoms, 3×3×3 k-mesh, bands at 10 k-points): 22 s on 4 vCPUs (Intel Xeon).", "Our DFT code, r²SCAN+rVV10+SOC single point with band energies (12 atoms, 3×3×3 k-mesh, bands at 10 k-points, with a search for the band edges over many further k-points): 61 s on 4 vCPUs (Intel Xeon).", "Together these used 18 vCPU-minutes."]}}